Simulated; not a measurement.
{"formula": "MnFe4Ir15", "space_group": "P4/mmm", "property": "Mössbauer parameters", "of": {"nucleus": "193Ir"}, "method": {"name": "r²SCAN", "program": "dft", "known_error": "These runs use the DFT code's usual PAW data, as the ground state did."}, "notes": ["The hyperfine field rests on the calculated magnetic order, leaves out its orbital and dipolar parts, which can be as large, and isn't given as a value. It has hardly been tested at this nucleus, and may be several times off.", "Spin–orbit coupling is left out, which can move the gradients at and beside Ir. In our tests it moved some heavy elements' by next to nothing, and Bi's in Bi₂Se₃ by over half.", "The gradients are those of the magnetic state, whose order, uneven filling of the orbitals or slight distortion can give a site a gradient or an asymmetry that the structure's symmetry forbids.", "A range runs over a site's atoms, which the magnetic state makes differ.", "The remaining notes are on the crystal's structure and ground state.", "r²SCAN puts the magnetic metals Cr, Fe and Co too low in energy beside many of their compounds, so one that has been made can seem unstable, most of all where that element is among its competing phases.", "r²SCAN can give a metal moments that are too large, or that the real one lacks, and can choose the wrong order."], "caution": "Some of these results are doubtful; see the notes after them.", "values": {"sites": {"Ir1": {"isomer_shift_mm_per_s": 0.44, "quadrupole_splitting_mm_per_s": -0.65, "Vzz_1e21_V_per_m2": -4.2, "asymmetry": 0.0, "Vzz_axis": "along c", "contact_hyperfine_field_T": null}, "Ir2": {"isomer_shift_mm_per_s": {"from": 0.38, "to": 0.41}, "quadrupole_splitting_mm_per_s": {"from": -1.07, "to": -0.94}, "Vzz_1e21_V_per_m2": {"from": -6.87, "to": -6.09}, "asymmetry": {"from": 0.0, "to": 0.27}, "Vzz_axis": "at right angles to c", "contact_hyperfine_field_T": null}, "Ir3": {"isomer_shift_mm_per_s": 0.4, "quadrupole_splitting_mm_per_s": -0.86, "Vzz_1e21_V_per_m2": -5.6, "asymmetry": 0.01, "Vzz_axis": "along c", "contact_hyperfine_field_T": null}, "Ir4": {"isomer_shift_mm_per_s": 0.39, "quadrupole_splitting_mm_per_s": -0.83, "Vzz_1e21_V_per_m2": -5.37, "asymmetry": 0.19, "Vzz_axis": "along c", "contact_hyperfine_field_T": null}, "Ir5": {"isomer_shift_mm_per_s": {"from": 0.42, "to": 0.44}, "quadrupole_splitting_mm_per_s": {"from": -0.92, "to": -0.75}, "Vzz_1e21_V_per_m2": {"from": -5.93, "to": -4.8}, "asymmetry": 0.26, "Vzz_axis": "at right angles to c", "contact_hyperfine_field_T": null}, "Ir6": {"isomer_shift_mm_per_s": 0.37, "quadrupole_splitting_mm_per_s": {"from": -0.96, "to": -0.5}, "Vzz_1e21_V_per_m2": {"from": -6.21, "to": -3.27}, "asymmetry": {"from": 0.0, "to": 0.13}, "Vzz_axis": "at right angles to c", "contact_hyperfine_field_T": null}}, "mean_isomer_shift_mm_per_s": 0.4}, "structure": {"cell": {"a": 3.807, "c": 19.062}, "sites": [["Mn", "1a", 0, 0, 0], ["Fe", "2g", 0, 0, 0.2003], ["Fe", "2g", 0, 0, 0.4], ["Ir", "1c", 0.5, 0.5, 0], ["Ir", "2e", 0, 0.5, 0.5], ["Ir", "2h", 0.5, 0.5, 0.2004], ["Ir", "2h", 0.5, 0.5, 0.4], ["Ir", "4i", 0, 0.5, 0.1004], ["Ir", "4i", 0, 0.5, 0.3001]], "relaxed_in": "r²SCAN", "starting_structure": "a calculated one from the Alexandria database"}, "ground_state": {"method": "r²SCAN", "program": "dft", "energy_above_hull_meV_per_atom": 26, "magnetic_order": "antiferromagnetic"}, "notes_on_the_results": {"notes": ["The parameters are for atoms at rest. Velocities are for the γ ray of 73 keV. The splitting has the sign of eQVzz, for the ground level's tabulated quadrupole moment Q of +751 mb (Stone, IAEA, INDC(NDS)-0833, 2021). A site's number counts its element's sites in the structure's order.", "At Ir1 the calculation gives a contact hyperfine field of zero.", "At Ir2 the calculation gives a contact hyperfine field of size 0.0 to 27.2 T.", "At Ir3 the calculation gives a contact hyperfine field of zero.", "At Ir4 the calculation gives a contact hyperfine field of zero.", "At Ir5, a coarser mesh of k-points changes the quadrupole splitting by 0.06 mm/s.", "At Ir5 the calculation gives a contact hyperfine field of size 0.0 to 36.0 T.", "At Ir6, a coarser mesh of k-points changes the quadrupole splitting by 0.07 mm/s.", "At Ir6 the calculation gives a contact hyperfine field of size 0.0 to 1.3 T.", "By Löwdin's projections in the DFT code, Ir2's d orbitals hold 7.96 electrons, and dxy + dx²−y² − (dxz + dyz)/2 − dz² is +0.08, with z along the axis of Vzz; Ir5's d orbitals hold 7.96 electrons, and dxy + dx²−y² − (dxz + dyz)/2 − dz² is +0.10, with z along the axis of Vzz; Ir6's d orbitals hold 7.96 electrons, and dxy + dx²−y² − (dxz + dyz)/2 − dz² is +0.09, with z along the axis of Vzz. These counts move charge from anions to cations, so they compare only between sites with like neighbours, and to about 0.03 electron. A positive imbalance makes Vzz more positive, but uneven p orbitals, which aren't counted, often outweigh it.", "The isomer shift is against Ir metal, from the density at the nucleus by a straight line that is fitted to the measured shifts of 7 sites. So few sites make the known error itself unsure, and five of them are complex ions, which we calculated in salts of our own choice."]}, "run_times": {"this_property": ["r²SCAN single point with electric field gradients, 3 runs (40 atoms, 180 k-points, spin-polarised): 3.9 to 9.0 min each on 16 vCPUs (Intel Xeon), summing to 19 min.", "r²SCAN search for the lowest filling of the orbitals with electric field gradients (40 atoms, 180 k-points, spin-polarised): 18 min on 16 vCPUs (Intel Xeon).", "r²SCAN single point with electric field gradients on a coarser k-mesh as a check (40 atoms, 108 k-points, spin-polarised): 3.4 min on 16 vCPUs (Intel Xeon).", "r²SCAN single point (40 atoms, 392 k-points, spin-polarised): 19 min on 16 vCPUs (Intel Xeon).", "Together these used 16 vCPU-hours."]}}